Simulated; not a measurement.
{"formula": "Ag5Os2Cl12", "space_group": "P-1", "property": "Mössbauer parameters", "of": {"nucleus": "189Os"}, "method": {"name": "r²SCAN+rVV10", "program": "dft", "known_error": "These runs use's own PAW data, which differ from the ground state's."}, "notes": ["The parameters are for atoms at rest. Velocities are for the γ ray of 36.2 keV. The coupling is eQVzz, for the ground level's tabulated quadrupole moment Q of +860 mb (Stone, IAEA, INDC(NDS)-0833, 2021).", "The isomer shift is against a source of ¹⁸⁹Ir, from the density at the nucleus by a straight line that is fitted to the measured shifts of 5 sites. So few sites, none of them in an alloy, make the known error itself unsure, and three of them are complex ions, which we calculated in salts of our own choice. We haven't compared this nucleus's calculated couplings with measured ones.", "Spin–orbit coupling is left out, which can move the gradients at and beside Os. In our tests it moved some heavy elements' by next to nothing, and Bi's in Bi₂Se₃ by over half."], "caution": "The crystal's structure or ground state is in some doubt; see the notes after the results.", "structure": {"cell": {"a": 7.59, "b": 7.321, "c": 9.122, "alpha": 109.98, "beta": 105.77, "gamma": 90.61}, "sites": [["Ag", "1a", 0, 0, 0], ["Ag", "2i", 0.0425, 0.5643, 0.2115], ["Ag", "2i", 0.4328, 0.6459, 0.9205], ["Os", "2i", 0.387, 0.9894, 0.5535], ["Cl", "2i", 0.1278, 0.7501, 0.8102], ["Cl", "2i", 0.1268, -0.057, 0.3385], ["Cl", "2i", 0.3361, 0.6624, 0.4982], ["Cl", "2i", 0.2321, 0.363, 0.0228], ["Cl", "2i", 0.3196, 0.3045, 0.6478], ["Cl", "2i", 0.5392, 1.0194, 0.8148]], "relaxed_in": "r²SCAN+rVV10", "starting_structure": "a calculated one from the Alexandria database"}, "values": {"sites": {"Os": {"isomer_shift_mm_per_s": -0.44, "quadrupole_coupling_mm_per_s": 55.75, "Vzz_1e21_V_per_m2": 78.3, "asymmetry": 0.1, "Vzz_axis": "towards a neighbouring Os"}}}, "ground_state": {"method": "r²SCAN+rVV10", "program": "dft", "energy_above_hull_meV_per_atom": 58, "magnetic_order": "none"}, "notes_on_the_results": {"notes": ["By Löwdin's projections in the DFT code, Os's d orbitals hold 6.46 electrons, and dxy + dx²−y² − (dxz + dyz)/2 − dz² is +0.31, with z along the axis of Vzz. These counts move charge from anions to cations, so they compare only between sites with like neighbours, and to about 0.03 electron. A positive imbalance makes Vzz more positive, but uneven p orbitals, which aren't counted, often outweigh it.", "The remaining notes are on the crystal's structure and ground state.", "The crystal's relaxation moved far from the starting structure.", "In our runs, under 1% of the halogen-rich crystals that began from a measured structure were metals without moments. So the real crystal may distort, split its valences or take moments, and have a gap, though HSE06 seldom opened one in such a metal's own structure."]}, "run_times": {"this_property": ["r²SCAN+rVV10 single point with electric field gradients (19 atoms, 432 k-points): 91 s on 16 vCPUs (Intel Xeon).", "r²SCAN+rVV10 single point with electric field gradients on a coarser k-mesh as a check (19 atoms, 245 k-points): 56 s on 16 vCPUs (Intel Xeon).", "r²SCAN+rVV10 single point (19 atoms, 245 k-points): 77 s on 16 vCPUs (Intel Xeon).", "Together these used 60 vCPU-minutes."]}}